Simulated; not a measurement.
{"formula": "MgPt5P", "space_group": "P4/mmm", "property": "vacancy", "of": {"defect": "Pt vacancy", "site": ["Pt", "4i", 0, 0.5, 0.2921], "charge": 0}, "method": {"name": "r²SCAN supercell, relaxed in a fixed cell", "program": "dft", "known_error": "In 25 pure metals the vacancy's energy was 0.3 eV from the measured one on average and up to 1.1 eV off; no alloy or metallic compound was checked, and of magnetic compounds only two oxides, whose O vacancies were 0.3 and 0.9 eV too high."}, "notes": ["It is in a supercell of 56 atoms that repeats every 10.5 Å.", "In the compound the chemical potential of Pt is at most its element's, and wherever it is lower, the vacancy costs less by as much.", "An element's sites are numbered in the order in which the structure lists them.", "The values leave out spin–orbit coupling."], "structure": {"cell": {"a": 3.909, "c": 6.96}, "sites": [["Mg", "1a", 0, 0, 0], ["Pt", "1c", 0.5, 0.5, 0], ["Pt", "4i", 0, 0.5, 0.2921], ["P", "1d", 0.5, 0.5, 0.5]], "relaxed_in": "r²SCAN", "starting_structure": "a calculated one from the Materials Project"}, "values": {"formation_energy_with_its_atom_put_in_its_element_eV": 1.27, "the_same_with_no_atom_moved_eV": 1.56, "element_as": "fcc Pt (space group Fm-3m)", "change_of_net_moment_muB": 0.0}, "ground_state": {"method": "r²SCAN", "program": "dft", "energy_above_hull_meV_per_atom": 0, "magnetic_order": "none"}, "notes_on_the_results": {"notes": ["Of the sites that DFT relaxed, the cheapest is Pt2.", "Relaxing moves the nearest atoms: 2 P by 0.04 Å inwards; 7 Pt by between 0.08 Å inwards and 0.02 Å outwards; 2 Mg by 0.09 Å inwards.", "A learned potential (PET-OMat) gave DFT its first guesses, and found no other low minimum by pushing the atoms around this vacancy. Also relaxed: Pt1, 0.06 eV higher (its largest move is Mg's 0.09 Å)."]}, "run_times": {"this_property": ["The learned potential PET-OMat, relaxations of a supercell with a vacancy (55 atoms, 2 defect positions): 29 s on 16 vCPUs (Intel Xeon).", "r²SCAN relaxation in a fixed cell, 3 runs (16 k-points): from 18 s (55 atoms, 4 steps) to 35 s (56 atoms, 4 steps) on 16 vCPUs (AMD EPYC), summing to 85 s.", "r²SCAN single point, 7 runs (55 atoms): from 14 s (16 k-points, spin-polarised) to 2.3 min (192 k-points) on 16 vCPUs (AMD EPYC), summing to 5.6 min.", "r²SCAN single point, 3 runs: from 5 s (7 atoms, 128 k-points) to 39 s (55 atoms, 16 k-points) on 4 vCPUs (AMD EPYC), summing to 63 s.", "Together these used 2.1 vCPU-hours.", "Its runs, timed or not, include those on the perfect crystal, but not any shared ones behind its element's energy."]}}